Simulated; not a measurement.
{"material": "amorphous Al₇₁B₂₉ oxynitride with 23% N", "family": "silicate glasses and oxynitrides", "design": {"base": "Al", "second": "B", "second_percent": 29, "third": null, "third_percent": 0, "fourth": null, "fourth_percent": 0, "nitrogen": 23}, "nominal_atomic_percent": {"Al": 30.27, "B": 12.37, "N": 13.19, "O": 44.17}, "method": "One cell of this glass, which learned potentials quenched from the melt and DFT then relaxed. One cell's values scatter about the glass's. Springs kept the hot anions from pairing. So fast a quench leaves more disorder than a real glass has, and the composition may really crystallise or unmix. VASP then calculated the cells in r²SCAN+rVV10 at one k-point, without spin. A cell counts as relaxed if no force is over 0.15 eV/Å. A learned potential proposes how the ions follow a strain or a field, and directions in which it slides are pinned. That can leave one cell's modulus a fifth too high. The moduli are Voigt's averages, an upper bound. Neighbours are counted within 1.32 times the cation's usual distance to its three nearest anions, and their means are over the cations. The mean bond length averages each kind of bond's median. The formation energy is from the elements' crystals and molecules, whose runs had their own cutoff and k-meshes, with no correction. The electrons' responses are plain r²SCAN's. The spectrum is of independent electrons on a finer mesh, with the empty bands raised by HSE06's shift. Tauc's line is fitted where α is 30,000 to 200,000 per cm, and no gap is given where it ends well below the cells' lowest transitions. The index is at 633 nm, from ε∞ in a finite field, with that spectrum's dispersion.", "check_against_measurements": {"summary": "Against measurements on dense films and bulk glasses of oxides and oxynitrides, this method's mean error, and its root-mean-square error in a change, were: density 1% low and 5% (45 cases); Young's modulus 18% low and 21% (29 cases); index 1% high and 3% (34 cases); dielectric constant κ 3% low and 37% (76 cases); Tauc gap 13% low and 23% (31 cases, and 1 with no value). Over amorphous materials of all sorts, they were 1% high and 2% for 50 bond lengths, and 1% high and 13% for 53 coordination numbers. No formation energy or thermal conductivity was compared.", "properties": {"density": {"bar": "met", "least_change_taken_as_resolved": "12%"}, "Young's modulus": {"bar": "missed, with an error in a change of 21% (23% among films), against a bar of 11% and 64% for predicting no change", "least_change_taken_as_resolved": "26%"}, "refractive index": {"bar": "missed, with an error in a change of 4.1% among films, against a bar of 3.5% and 19% for predicting no change", "least_change_taken_as_resolved": "7%"}, "dielectric constant κ": {"bar": "missed, with an error in a change of 37% (45% among films), against a bar of 15% and 90% for predicting no change", "least_change_taken_as_resolved": "57%"}, "Tauc gap": {"bar": "missed, with an error in a change of 23%, against a bar of 9% and 39% for predicting no change", "least_change_taken_as_resolved": "26%"}, "mean bond length": {"bar": "missed, with an error in a change of 2.7% among films, against a bar of 2% and 22% for predicting no change", "least_change_taken_as_resolved": "4%"}, "mean coordination number": {"bar": "missed, with an error in a change of 13% (15% among films), against a bar of 10% and 69% for predicting no change", "least_change_taken_as_resolved": "17%"}}}, "caution": "Some of these results are doubtful; see the notes after them.", "atoms_in_the_cell": {"Al": 31, "B": 13, "N": 14, "O": 45}, "density_g_per_cm3": 2.84, "youngs_modulus_gpa": 145.38, "mean_coordination": 3.977, "mean_bond_length_angstrom": 1.736, "formation_energy_ev_per_atom": -2.528, "bulk_modulus_gpa": 109.704, "shear_modulus_gpa": 56.828, "failures": [], "structure_from_the_learned_potential": {"cubic_cell_side_angstrom": 10.354, "positions_angstrom": {"Al": [[10.003, 2.784, 3.376], [2.962, 5.003, 3.555], [0.985, 5.59, 8.322], [5.626, 9.816, 1.812], [9.116, 5.23, 4.689], [9.363, 0.286, 4.312], [2.625, 8.11, 7.601], [6.834, 6.446, 5.151], [5.003, 3.769, 5.342], [5.413, 5.185, 2.767], [6.735, 6.496, 10.199], [2.958, 5.239, 6.797], [5.157, 9.328, 6.41], [0.056, 9.287, 1.393], [4.017, 0.63, 4.729], [7.916, 10.237, 6.733], [6.128, 1.862, 7.427], [9.818, 1.764, 0.486], [8.38, 4.984, 7.815], [0.432, 9.762, 7.17], [2.285, 2.946, 9.278], [3.532, 6.36, 10.03], [8.709, 9.184, 9.532], [9.293, 7.792, 3.57], [4.058, 7.595, 4.874], [7.396, 2.303, 2.112], [5.56, 8.75, 9.08], [4.56, 2.248, 2.768], [2.175, 1.191, 1.679], [7.914, 5.306, 2.241], [5.035, 1.391, 0.06]], "B": [[0.353, 4.895, 2.135], [9.623, 5.331, 10.293], [3.338, 1.379, 7.025], [5.648, 4.704, 7.872], [6.902, 9.672, 4.148], [9.946, 2.826, 8.45], [3.807, 7.528, 2.241], [8.543, 2.715, 6.301], [1.728, 9.835, 9.77], [0.617, 6.962, 5.945], [3.542, 3.684, 1.002], [1.172, 1.477, 5.375], [9.445, 7.169, 0.811]], "N": [[1.633, 10.031, 0.745], [7.642, 1.604, 6.411], [9.699, 5.49, 8.917], [0.171, 0.533, 5.749], [1.705, 9.602, 8.469], [0.445, 2.369, 9.368], [4.023, 3.958, 2.355], [3.944, 6.565, 3.369], [3.268, 2.282, 0.551], [5.814, 1.357, 1.798], [7.968, 6.52, 3.725], [9.558, 4.522, 2.917], [9.072, 3.28, 7.55], [8.535, 6.071, 0.618]], "O": [[1.495, 5.096, 2.773], [7.247, 8.232, 9.682], [4.421, 8.743, 2.454], [6.751, 5.155, 8.632], [5.721, 7.71, 5.616], [2.05, 4.223, 8.033], [6.495, 9.662, 7.567], [3.068, 1.815, 8.212], [2.281, 6.75, 8.779], [8.417, 2.68, 0.78], [5.832, 10.196, 4.773], [0.565, 1.954, 1.921], [3.133, 7.201, 1.125], [4.25, 8.767, 7.861], [6.82, 3.908, 2.626], [5.211, 9.93, 0.028], [4.456, 5.26, 7.815], [4.637, 0.962, 6.681], [9.237, 0.022, 0.422], [5.792, 5.114, 4.601], [0.924, 5.766, 6.534], [3.139, 6.933, 6.238], [9.147, 9.649, 7.878], [8.105, 5.777, 6.252], [1.0, 2.44, 4.46], [9.888, 8.074, 10.232], [0.915, 8.134, 6.581], [8.888, 3.462, 5.181], [3.309, 4.387, 5.263], [0.338, 4.918, 0.723], [5.831, 3.628, 6.931], [8.649, 1.579, 3.332], [3.258, 1.012, 3.091], [8.091, 9.499, 5.011], [3.643, 9.294, 5.288], [3.316, 4.582, 10.35], [9.992, 9.458, 3.178], [5.861, 2.034, 9.09], [4.917, 2.27, 4.497], [7.052, 9.368, 2.851], [2.551, 1.331, 5.859], [6.233, 6.027, 1.486], [10.074, 7.466, 1.989], [10.277, 6.864, 4.779], [5.117, 7.069, 9.666]]}}, "structure_relaxed_by_dft": {"cubic_cell_side_angstrom": 10.344, "positions_angstrom": {"Al": [[9.987, 2.817, 3.409], [2.962, 4.989, 3.557], [0.977, 5.583, 8.328], [5.629, 9.802, 1.79], [9.107, 5.239, 4.687], [9.366, 0.298, 4.296], [2.619, 8.103, 7.605], [6.817, 6.437, 5.15], [5.0, 3.758, 5.35], [5.411, 5.181, 2.776], [6.71, 6.493, 10.189], [2.935, 5.224, 6.78], [5.153, 9.321, 6.402], [0.061, 9.266, 1.387], [4.016, 0.62, 4.725], [7.922, 10.207, 6.714], [6.141, 1.846, 7.412], [9.811, 1.769, 0.493], [8.35, 4.969, 7.81], [0.443, 9.765, 7.173], [2.291, 2.952, 9.269], [3.511, 6.363, 10.033], [8.696, 9.183, 9.522], [9.26, 7.81, 3.586], [4.042, 7.578, 4.887], [7.394, 2.307, 2.11], [5.553, 8.741, 9.063], [4.574, 2.239, 2.776], [2.171, 1.197, 1.682], [7.903, 5.307, 2.245], [5.028, 1.395, 0.051]], "B": [[0.36, 4.9, 2.125], [9.591, 5.326, 10.274], [3.355, 1.373, 7.024], [5.626, 4.689, 7.875], [6.897, 9.651, 4.124], [9.935, 2.814, 8.439], [3.803, 7.519, 2.244], [8.549, 2.692, 6.28], [1.746, 9.83, 9.77], [0.618, 6.969, 5.947], [3.538, 3.685, 1.007], [1.18, 1.475, 5.37], [9.419, 7.159, 0.811]], "N": [[1.643, 10.019, 0.758], [7.64, 1.588, 6.37], [9.67, 5.486, 8.901], [0.174, 0.537, 5.743], [1.722, 9.612, 8.462], [0.45, 2.363, 9.359], [4.026, 3.944, 2.36], [3.939, 6.56, 3.376], [3.272, 2.281, 0.547], [5.818, 1.354, 1.788], [7.948, 6.518, 3.726], [9.56, 4.546, 2.919], [9.043, 3.258, 7.546], [8.503, 6.061, 0.62]], "O": [[1.52, 5.088, 2.738], [7.234, 8.225, 9.679], [4.429, 8.733, 2.437], [6.727, 5.147, 8.641], [5.706, 7.697, 5.623], [2.04, 4.222, 8.025], [6.5, 9.641, 7.555], [3.111, 1.853, 8.2], [2.255, 6.755, 8.79], [8.41, 2.696, 0.774], [5.824, 10.168, 4.751], [0.568, 1.972, 1.925], [3.102, 7.193, 1.137], [4.243, 8.76, 7.848], [6.821, 3.907, 2.634], [5.193, 9.926, 0.016], [4.437, 5.246, 7.793], [4.655, 0.938, 6.673], [9.233, 0.028, 0.419], [5.78, 5.102, 4.606], [0.915, 5.764, 6.533], [3.125, 6.918, 6.242], [9.146, 9.628, 7.866], [8.085, 5.756, 6.247], [1.015, 2.441, 4.455], [9.872, 8.065, 10.221], [0.926, 8.138, 6.59], [8.93, 3.455, 5.162], [3.308, 4.372, 5.253], [0.333, 4.93, 0.708], [5.83, 3.608, 6.936], [8.642, 1.592, 3.324], [3.265, 1.009, 3.087], [8.095, 9.471, 4.988], [3.635, 9.279, 5.282], [3.311, 4.589, 10.342], [9.991, 9.462, 3.168], [5.891, 2.019, 9.081], [4.916, 2.261, 4.502], [7.054, 9.353, 2.823], [2.561, 1.315, 5.863], [6.204, 6.019, 1.478], [10.029, 7.463, 1.997], [10.252, 6.884, 4.788], [5.091, 7.069, 9.655]]}}, "notes_on_the_results": {"known_limit": "Over the 6 cells of amorphous Al₇₁B₂₉ oxynitride with 23% N, 5 of the 76 B atoms have only two neighbours. The learned potential's fast quench often leaves such atoms, so boron's coordination here, and the properties that depend on it, needn't be a real glass's."}, "run_times": ["melt and quench on the learned potential PET-MAD-S 1.6 (with VASP's single points, to correct its pressure), 6 runs (101 to 103 atoms): 4,691 to 7,564 s each on 4 vCPUs (AMD EPYC, Intel Xeon).", "r²SCAN+rVV10 relaxation in VASP, 6 runs (101 to 103 atoms): 228 to 399 s each on 16 vCPUs (AMD EPYC, Intel Xeon).", "r²SCAN response to a field in VASP, 4 runs (101 to 103 atoms): 545 to 950 s each on 16 vCPUs (AMD EPYC, Intel Xeon).", "r²SCAN+rVV10 force constants in VASP, 4 runs (101 to 103 atoms): 315 to 645 s each on 16 vCPUs (AMD EPYC, Intel Xeon).", "r²SCAN+rVV10 elastic constants in VASP, 6 runs (101 to 103 atoms): 596 to 989 s each on 16 vCPUs (AMD EPYC, Intel Xeon).", "HSE06 levels in VASP, 4 runs (101 to 103 atoms): 91 to 121 s each on 16 vCPUs (AMD EPYC, Intel Xeon).", "r²SCAN optical spectrum in VASP, 4 runs (101 to 103 atoms): 445 to 607 s each on 16 vCPUs (AMD EPYC)."]}